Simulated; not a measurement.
{"formula": "Ni5Zn2Al", "space_group": "I4/mmm", "property": "surface energy and work function", "of": {"face": "(1 1 4)", "termination": "Ni5Zn2Al, with Ni5Zn2Al at 2.04 Å beneath it as cut"}, "method": {"name": "r²SCAN on a slab", "program": "dft", "known_error": "In our r²SCAN tests, work functions were 0.2 eV too low on average and up to 0.7 (37 faces of 16 crystals), and five elements' mean surface energies within 21% of measurement; compounds' are untested."}, "notes": ["The slab has no spin, so any moment that Ni would take up at the face is left out.", "The surface stress is rough: in our test on one face of a metal, it went from 0.8 to 1.9 N/m with the mesh and the thickness.", "The cut breaks 18.1 Ni–Ni (2.46 to 2.64 Å), 18.1 Ni–Zn (2.47 to 2.49 Å), 13.6 Ni–Al (2.46 to 2.64 Å) and 4.5 Zn–Zn (2.64 Å) bonds per nm², for the two new faces together.", "The slab is bare and stoichiometric. A learned potential (PET-OMat) chose its cut and starting positions, from which r²SCAN relaxed it. A reconstruction may have been missed, and no other thickness was tried."], "values": {"surface_energy_J_per_m2": 1.85, "work_function_eV": 4.86, "tensile_surface_stress_averaged_over_directions_N_per_m": 3.3, "outer_atoms_move_out_from_slab_middle_A": {"Ni": {"least": -0.17, "greatest": -0.04}, "Zn": 0.24, "Al": 0.03}}, "structure": {"cell": {"a": 3.738, "c": 12.897}, "sites": [["Ni", "2a", 0, 0, 0], ["Ni", "8g", 0, 0.5, 0.1234], ["Zn", "4e", 0, 0, 0.2491], ["Al", "2b", 0, 0, 0.5]], "relaxed_in": "r²SCAN", "starting_structure": "a calculated one from the Alexandria database", "slab": {"atoms": 48, "thickness_A": 12.3, "surface_cell": {"a": 5.29, "b": 8.75, "gamma": 72.4}}}, "ground_state": {"method": "r²SCAN", "program": "dft", "energy_above_hull_meV_per_atom": 30, "magnetic_order": "none"}, "run_times": {"this_property": ["The learned potential PET-OMat, first guess at the structure, which DFT may not use (8 atoms): 11 s on 4 vCPUs (AMD EPYC).", "The learned potential PET-OMat, screening and relaxations of candidate slabs, 3 runs (at most 112 atoms): from 29 s (1 face) to 2.0 min (14 faces) on 16 vCPUs (Intel Xeon), summing to 3.1 min.", "r²SCAN relaxation in a fixed cell, 6 runs (cell with vacuum): from 12 s (16 atoms, 100 k-points, 4 steps) to 2.4 min (48 atoms, 30 k-points, 4 steps) on 16 vCPUs, summing to 7.0 min.", "r²SCAN single point, 8 runs: from 22 s (16 atoms, 11×11×11 k-mesh) to 2.9 min (24 atoms, 120 k-points, cell with vacuum) on 16 vCPUs, summing to 11 min.", "r²SCAN single point, 3 runs: from 51 s (16 atoms, 225 k-points, cell with vacuum) to 1.9 min (8 atoms, 2,280 k-points) on 4 vCPUs (Intel Xeon), summing to 3.8 min.", "Together these used 5.9 vCPU-hours.", "These runs were for 6 cuts of its faces together."]}}